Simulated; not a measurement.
{"formula": "Ti3GeO", "space_group": "Cmcm", "property": "electric field gradients and quadrupole couplings", "method": {"name": "r²SCAN", "program": "dft", "known_error": "In our tests on 74 crystals, 83 quadrupole couplings of various elements lay typically 10% from the measured ones, and within 25% four times in five, though small ones can be far off."}, "notes": ["The gradients are for atoms at rest. Vzz is the tensor's principal value of largest size. A coupling is the size of eQVzz/h, for the isotope's tabulated quadrupole moment Q (Stone, IAEA, INDC(NDS)-0833, 2021). A site's number counts its element's sites in the structure's order."], "caution": "Some of these results are doubtful; see the notes after them.", "structure": {"cell": {"a": 3.224, "b": 10.338, "c": 7.989}, "sites": [["Ti", "4c", 0, 0.0493, 0.25], ["Ti", "8f", 0, 0.3651, 0.0506], ["Ge", "4c", 0, 0.7433, 0.25], ["O", "4a", 0, 0, 0]], "relaxed_in": "r²SCAN", "starting_structure": "a guess, made by putting other elements into another crystal's structure, and relaxing or resizing it with learned potentials"}, "values": {"sites": {"Ti1": {"Vzz_1e21_V_per_m2": 3.0, "asymmetry": 0.78, "Vzz_axis": "along b", "isotope": "49Ti", "quadrupole_coupling_size_MHz": 17.9, "highest_NQR_line_MHz": 3.59}, "Ti2": {"Vzz_1e21_V_per_m2": -2.94, "asymmetry": 0.03, "Vzz_axis": "at 84° to its shortest bond (to O)", "isotope": "49Ti", "quadrupole_coupling_size_MHz": 17.6, "highest_NQR_line_MHz": 3.76}, "Ge": {"Vzz_1e21_V_per_m2": -3.77, "asymmetry": 0.77, "isotope": "73Ge", "quadrupole_coupling_size_MHz": 17.9, "highest_NQR_line_MHz": 2.83}, "O": {"Vzz_1e21_V_per_m2": 2.49, "asymmetry": 0.35, "isotope": "17O", "quadrupole_coupling_size_MHz": 1.54, "highest_NQR_line_MHz": 0.452}}}, "ground_state": {"method": "r²SCAN", "program": "dft", "energy_above_hull_meV_per_atom": 6, "magnetic_order": "none"}, "notes_on_the_results": {"notes": ["At Ge and O, a coarser mesh of k-points may change the gradient by up to a quarter, or by 0.04 × 10²¹ V/m² where it is small."]}, "run_times": {"this_property": ["r²SCAN single point with electric field gradients, 2 runs (10 atoms): 12 s (1,500 k-points) and 21 s (3,024 k-points) on 16 vCPUs (AMD EPYC)."]}}